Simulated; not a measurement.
{"formula": "C6H12MnO14P2", "space_group": "P-1", "property": "band gap", "method": {"name": "HSE06, without phonons or spin–orbit coupling", "program": "dft", "known_error": "In our tests on eight chalcogenides of divalent manganese, HSE06 missed the measured gap by 0.3 eV on average, and was about 1 eV too narrow in the one oxide."}, "notes": ["The least direct gap is taken within one spin.", "Excitations within a partly filled d shell can absorb light far below this gap.", "Coordinates of k are in the reciprocal axes of the conventional cell.", "The remaining notes are on the crystal's structure and ground state.", "r²SCAN+U+rVV10 can choose the wrong magnetic order, or give one to a crystal that really has none."], "caution": "The crystal's structure or ground state is in some doubt; see the notes after the results.", "structure": {"cell": {"a": 5.222, "b": 5.422, "c": 11.547, "alpha": 83.24, "beta": 87.37, "gamma": 85.91}, "sites": [["Mn", "1a", 0, 0, 0], ["H", "2i", -0.0074, 0.9456, 0.3948], ["H", "2i", 0.2537, 0.0189, 0.2847], ["H", "2i", 0.2404, 0.1786, 0.7821], ["H", "2i", 0.3988, 0.7876, 0.8269], ["H", "2i", 0.4451, 0.1478, 0.8794], ["H", "2i", 0.4898, 0.7134, 0.4881], ["C", "2i", 0.007, 0.6827, 0.6743], ["C", "2i", 0.0874, 0.0814, 0.3352], ["C", "2i", 0.2322, 0.5993, 0.6025], ["P", "2i", 0.2675, 0.4738, 0.138], ["O", "2i", 0.0848, 0.5122, 0.2536], ["O", "2i", 0.1644, 0.2846, 0.0732], ["O", "2i", 0.2853, 0.7373, 0.0817], ["O", "2i", 0.2979, 0.069, 0.8502], ["O", "2i", 0.2969, 0.3757, 0.6017], ["O", "2i", 0.3479, 0.7795, 0.5413], ["O", "2i", 0.4624, 0.6154, 0.8123]], "relaxed_in": "r²SCAN+U+rVV10 (U = 1.7 eV on Mn)", "starting_structure": "a measured one from the Crystallography Open Database"}, "values": {"band_gap_eV": 3.83, "gap_type": "between opposite spins", "valence_top_at": "Γ", "conduction_bottom_at": "zone-boundary point k = (0.5, 0, 0)", "least_direct_gap_eV": 3.85, "least_direct_gap_at": "zone-boundary point k = (0.5, 0, 0)", "sizes_of_the_largest_moments_within_atomic_spheres_μB": {"Mn": 4.24}}, "ground_state": {"method": "r²SCAN+U+rVV10", "program": "dft", "energy_above_hull_meV_per_atom": 132, "band_gap_eV": 2.67, "magnetic_order": "ferromagnetic", "kind_of_order_is_decided_in_this_method": false}, "notes_on_the_results": {"notes": ["The valence top is in the majority spin, and the conduction bottom in the other.", "The remaining notes are on the crystal's structure and ground state.", "Its volume ends 6% smaller than in the measured structure from which it began. The calculation leaves out thermal and zero-point expansion.", "The magnetic order is undecided, since the lowest states are too close to rank with confidence."]}, "run_times": {"this_property": ["HSE06 single point with band energies (35 atoms, 24 k-points, bands at 4 k-points, spin-polarised): 57 s on 16 vCPUs (AMD EPYC)."]}}